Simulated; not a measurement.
{"formula": "ScNi2", "space_group": "Fd-3m", "property": "vacancy", "of": {"defect": "Sc vacancy", "charge": 0}, "method": {"name": "r²SCAN supercell, relaxed in a fixed cell", "program": "dft", "known_error": "In 25 pure metals the vacancy's energy was 0.3 eV from the measured one on average and up to 1.1 eV off; no alloy or metallic compound was checked, and of magnetic compounds only two oxides, whose O vacancies were 0.3 and 0.9 eV too high."}, "notes": ["It is in a supercell of 48 atoms that repeats every 9.7 Å.", "In the compound the chemical potential of Sc is at most its element's, and wherever it is lower, the vacancy costs less by as much."], "structure": {"origin_choice": 2, "cell": {"a": 6.848}, "sites": [["Sc", "8a", 0.125, 0.125, 0.125], ["Ni", "16d", 0.5, 0.5, 0.5]], "relaxed_in": "r²SCAN", "starting_structure": "a measured one from the Crystallography Open Database"}, "values": {"formation_energy_with_its_atom_put_in_its_element_eV": 1.61, "the_same_with_no_atom_moved_eV": 2.98, "element_as": "hcp Sc (space group P6_3/mmc, ferromagnetic in r²SCAN, unlike the real metal; the moments lower that metal by about 40 meV per Sc atom)", "change_of_net_moment_muB": 0.0}, "ground_state": {"method": "r²SCAN", "program": "dft", "energy_above_hull_meV_per_atom": 0, "magnetic_order": "none"}, "notes_on_the_results": {"notes": ["Relaxing moves the nearest atoms: 12 Ni by 0.08 Å outwards; 4 Sc by 0.55 Å inwards.", "A learned potential (PET-OMat) gave DFT its first guess, and found no other low minimum by pushing the atoms around this vacancy. From the undistorted crystal, DFT reached the same energy."]}, "run_times": {"this_property": ["The learned potential PET-OMat, relaxations of a supercell with a vacancy (47 atoms, 1 defect position): 29 s on 16 vCPUs (AMD EPYC).", "r²SCAN relaxation in a fixed cell, 3 runs (3×3×3 k-mesh): from 17 s (48 atoms, 4 steps) to 30 s (47 atoms, 7 steps) on 16 vCPUs (AMD EPYC), summing to 66 s.", "r²SCAN single point, 5 runs (47 atoms): from 26 s (3×3×3 k-mesh, spin-polarised) to 39 s (6×6×6 k-mesh) on 16 vCPUs (AMD EPYC), summing to 2.7 min.", "r²SCAN single point, 3 runs: from 6 s (6 atoms, 6×6×6 k-mesh) to 30 s (47 atoms, 3×3×3 k-mesh) on 4 vCPUs (AMD EPYC), summing to 47 s.", "Together these used 72 vCPU-minutes.", "Its runs, timed or not, include those on the perfect crystal, but not any shared ones behind its element's energy."]}}